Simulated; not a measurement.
{"formula": "Ba2Sc2Sb2As", "space_group": "I4/mmm", "property": "Mössbauer parameters", "of": {"nucleus": "121Sb"}, "method": {"name": "r²SCAN+rVV10", "program": "dft", "known_error": "In our tests its isomer shifts missed 16 measured ones by 0.5 mm/s on average, and its quadrupole couplings missed 83 measured ones of various elements, three of them Sb's, by 10% in the median."}, "notes": ["The parameters are for atoms at rest. Velocities are for the γ ray of 37.13 keV. The coupling is eQVzz, for the ground level's tabulated quadrupole moment Q of −543 mb (Stone, IAEA, INDC(NDS)-0833, 2021).", "The isomer shift is against InSb, from the density at the nucleus by a straight line that is fitted to the measured shifts of 16 sites. In our tests that line put InSb itself at +0.47 mm/s, and not at zero. How well it ranks similar crystals hasn't been tested.", "Spin–orbit coupling is left out, which can move the gradients at and beside Sb. In our tests it moved some heavy elements' by next to nothing, and Bi's in Bi₂Se₃ by over half."], "structure": {"cell": {"a": 5.041, "c": 17.636}, "sites": [["Ba", "4e", 0, 0, 0.1763], ["Sc", "4c", 0, 0.5, 0], ["Sb", "4e", 0, 0, 0.3837], ["As", "2a", 0, 0, 0]], "relaxed_in": "r²SCAN+rVV10", "starting_structure": "a calculated one from the Alexandria database"}, "values": {"sites": {"Sb": {"isomer_shift_mm_per_s": 1.12, "quadrupole_coupling_mm_per_s": 1.03, "Vzz_1e21_V_per_m2": -2.36, "asymmetry": 0, "Vzz_axis": "along c"}}}, "ground_state": {"method": "r²SCAN+rVV10", "program": "dft", "energy_above_hull_meV_per_atom": 95, "magnetic_order": "none"}, "notes_on_the_results": {"notes": ["By Löwdin's projections, Sb's valence shell holds 1.60 s and 4.04 p electrons, of which the p orbital along the axis of Vzz holds 1.37 electrons, and the two across it 1.34 each on average. These counts move charge from anions to cations, so they compare only between sites with like neighbours, and to about 0.03 electron. In our tests an imbalance of under 0.2 electron followed the gradient poorly. In a few test crystals an s electron was worth about −19 mm/s of shift, and a p electron +1."]}, "run_times": {"this_property": ["r²SCAN+rVV10 single point with electric field gradients, 2 runs (7 atoms): 8 s (972 k-points) and 17 s (1,728 k-points) on 16 vCPUs (AMD EPYC).", "r²SCAN+rVV10 single point (7 atoms, 392 k-points): 29 s on 4 vCPUs (Intel Xeon).", "Together these used 8.6 vCPU-minutes."]}}